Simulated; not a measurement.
{"formula": "Sr3GeO5", "space_group": "P-43m", "property": "second-order optical susceptibility", "method": {"name": "r²SCAN perturbation theory to third order, for the electrons at low frequency with the ions held", "program": "The DFT code, with our own scripts for the figures over directions", "known_error": "In our tests on 17 crystals with gaps over 1.5 eV in r²SCAN, a main entry was typically 15% from the one measured with infrared light and at worst 3 times it, in NaNO₂, and small entries were far rougher."}, "notes": ["The response has local fields but no excitons, and keeps r²SCAN's own gap, which is about 2.9 eV on its k-mesh, though a mesh can miss the band edges.", "d is half of χ⁽²⁾, in Voigt's notation with x, y and z along a, b and c. Symmetry, and Kleinman's at low frequency, gives the entries that aren't listed, and all change sign in the inverted crystal.", "A powder's d is Kurtz and Perry's root mean square over orientations, which ignores phase matching. The largest d is a size, without its sign.", "Miller's ratio is the powder's d over the cube of the mean linear susceptibility.", "A direction in square brackets is a lattice vector's.", "The remaining notes are on the crystal's structure and ground state.", "The gap in r²SCAN is typically 20 to 30% too narrow, by our tests."], "caution": "The crystal's structure or ground state is in some doubt; see the notes after the results.", "values": {"powder_d_pm_per_V": 3.02, "largest_d_with_pump_and_harmonic_polarised_alike_pm_per_V": 4.13, "light_polarised_for_that_d": "along [111]", "d_pm_per_V": {"d14": 3.57}, "refractive_index": 1.792, "miller_ratio_pm_per_V": 0.279}, "structure": {"cell": {"a": 5.303}, "sites": [["Sr", "3c", 0, 0.5, 0.5], ["Ge", "1a", 0, 0, 0], ["O", "1b", 0.5, 0.5, 0.5], ["O", "4e", 0.1909, 0.1909, 0.1909]], "relaxed_in": "r²SCAN", "starting_structure": "a calculated one from the Open Quantum Materials Database"}, "ground_state": {"method": "r²SCAN", "program": "dft", "energy_above_hull_meV_per_atom": 74, "magnetic_order": "none"}, "notes_on_the_results": {"notes": ["The remaining notes are on the crystal's structure and ground state.", "Another structure of this formula, one from the Materials Project in space group P4/ncc, lies 68 meV per atom below the crystal."]}, "run_times": {"this_property": ["r²SCAN DFPT Raman tensors and χ⁽²⁾ with their ground state (9 atoms, 5×5×5 k-mesh, further k-points of its own for the field's response): 32 s on 16 vCPUs (Intel Xeon)."]}}